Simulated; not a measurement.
{"formula": "YFeAl", "space_group": "Imma", "property": "orbital make-up of the electronic states", "method": {"name": "r²SCAN, with Löwdin's projections of the states", "program": "our DFT code", "known_error": "In our tests on 61 crystals, our DFT code and VASP agreed within 0.05 eV on a centre and 1 point on a share nine times in ten, but another choice of orbitals often changes a share by 10 to 60% of itself, and typically moves a centre by 0.1 eV, or by 0.3 for an early metal's d and 0.7 for a metal's p."}, "notes": ["Our DFT code projects the states on free atoms' orbitals, made orthogonal by Löwdin's method, and our own script averages over energy, so counts and shares are approximate.", "A shell's centre is the mean energy of the middle 80% of its filled states, over all its element's atoms, and its marks are the means around their 10% and 90% points. Its count includes its share of the bonds, so a formally empty shell has one too.", "Energies are from the Fermi level, and states are counted down to −12 eV, or −17 for Y 4d and Al 3p. A shell may have gaps between its marks, so its centre is a mean and needn't be a level. Weight in a distant band can pull a mark far out, and the centre too.", "Densities of states are of both spins, and are converged to about 5%, except beside narrow peaks and in dips. Those at the Fermi level are averaged over about 0.1 eV, so beside a steep edge they take in its tail.", "The rest of the states lies in shells that aren't named, such as most elements' outer s, or in no orbital, as between the atoms. Most metals' empty p shells aren't projected on, so their neighbours' counts and shares take in part of that weight.", "The d shell of Y is wide enough to take in part of the neighbours' states, so its weight in the filled states and at the Fermi level can be too high.", "The remaining notes are on the crystal's structure and ground state.", "r²SCAN puts the magnetic metals Cr, Fe and Co too low in energy beside many of their compounds, so one that has been made can seem unstable, most of all where that element is among its competing phases.", "r²SCAN can give a metal moments that are too large, or that the real one lacks, and can choose the wrong order."], "caution": "The crystal's structure or ground state is in some doubt; see the notes after the results.", "values": {"filled_shells": {"Y 4d": {"electrons_per_atom": 2.2, "centre_eV": -1.84, "lower_mark_eV": -4.9, "upper_mark_eV": -0.4}, "Fe 3d": {"electrons_per_atom": 6.7, "centre_eV": -2.45, "lower_mark_eV": -3.7, "upper_mark_eV": -0.6}, "Al 3p": {"electrons_per_atom": 2.5, "centre_eV": -2.57, "lower_mark_eV": -5.6, "upper_mark_eV": -0.6}}, "states_at_the_fermi_level_per_eV_per_atom": 0.55, "mean_states_per_eV_per_atom_in_ranges_from_the_fermi_level": {"−1.5 to 0 eV": 0.95, "−0.3 to 0 eV": 0.68, "0 to 0.3 eV": 0.63, "0 to 1.5 eV": 0.78}, "shares_at_the_fermi_level_percent": {"Fe 3d": 42, "Y 4d": 32, "Al 3p": 16, "the rest": 11}, "states_at_the_fermi_level_per_eV_per_atom_of_its_element": {"Y 4d": 0.52, "Fe 3d": 0.68, "Al 3p": 0.26}}, "structure": {"cell": {"a": 5.379, "b": 5.496, "c": 7.578}, "sites": [["Y", "4e", 0, 0.25, 0.6218], ["Fe", "4c", 0.25, 0.25, 0.25], ["Al", "4a", 0, 0, 0]], "relaxed_in": "r²SCAN", "starting_structure": "a calculated one from the Materials Project"}, "ground_state": {"method": "r²SCAN", "program": "our DFT code", "energy_above_hull_meV_per_atom": 50, "magnetic_order": "antiferromagnetic", "kind_of_order_is_decided_in_this_method": false}, "notes_on_the_results": {"notes": ["Within 1.5 eV of the Fermi level the density of states, per eV and atom and averaged over about 0.1 eV, is highest (1.26) at −0.60 eV. It stays above half of that from −1.63 to −0.12 eV, which reaches beyond those 1.5 eV. Within 1.5 eV of the Fermi level it is lowest (0.53) at −0.05 eV.", "The remaining notes are on the crystal's structure and ground state.", "Another structure of this formula, one from the Materials Project in space group Amm2, lies 18 meV per atom below the crystal.", "The magnetic order is undecided, since the lowest states are too close to rank with confidence.", "In its magnetic order, a distortion strains the crystal by up to 0.3%, which is averaged out in the structure that is given."]}, "run_times": {"this_property": ["Our DFT code, r²SCAN single point with density of states (12 atoms, 256 k-points, 1,800-point k-mesh for the density of states, spin-polarised): 58 s on 16 vCPUs (AMD EPYC)."]}}